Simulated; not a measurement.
{"formula": "LaNiIn6", "space_group": "P4/mmm", "property": "relaxed structure and formation energy", "method": {"name": "r²SCAN", "program": "dft", "known_error": "On alloys and other crystals with few anions or none in our tests, it missed measured formation enthalpies by 0.05 eV per atom and volumes by 1.5% on average. Its competing phases and elements may have used any of our builds. Put on one zero, their energies agreed within 0.13 meV per atom in nine of ten, but about one magnetic run in fifty ended in another state."}, "notes": ["A learned potential took the relaxation's first steps, and DFT finished it. No distortion of lower symmetry was looked for, except any that an order of spins or orbitals brings, so the crystal may be unstable against one.", "The hull is built from a list of measured and predicted phases of these elements, in the same method. Most of those were relaxed by a learned potential and then loosely by DFT, which in a few left the potential's cell as it was.", "In our tests the cohesive energies of 22 transition metals missed by 0.4 eV per atom on average, and a compound carries its elements' errors in proportion.", "The states at the Fermi level are averaged over about 0.1 eV.", "A label such as In1 counts that element's sites, in the structure's order.", "The formation energy is relative to double hcp La, ferromagnetic fcc Ni and tetragonal In.", "Our list of phases has no other structure of this formula, so none was compared."], "values": {"formation_energy_eV_per_atom": -0.325, "energy_above_hull_meV_per_atom": 52, "cohesive_energy_eV_per_atom": 3.2, "band_gap_eV": 0.0, "states_at_fermi_level_per_eV_per_atom": 0.28, "unenhanced_sommerfeld_coefficient_mJ_per_K2_per_mol_of_atoms": 0.67, "density_g_per_cm3": 7.58, "volume_Å3_per_atom": 24.27, "magnetic_order": "none", "dimensions_of_bonding": 3, "is_polar": false, "nearest_neighbours_Å": {"In–In": 2.71, "Ni–In": 2.72, "La–In": 3.52}, "neighbours": {"La": "16 In (8 at 3.52 and 8 at 3.90 Å)", "Ni": "8 In at 2.72 Å [cube]", "In1": "5 In (1 at 2.71 and 4 at 2.91 Å) and 4 La at 3.52 Å", "In2": "2 Ni at 2.72 Å, 7 In (2 at 2.91, 1 at 2.92 and 4 at 3.24 Å) and 2 La at 3.90 Å"}, "lowest_mixture_of_other_formulas": [{"formula": "LaIn6", "space_group": "P4/nbm", "share_of_atoms": 0.404, "formation_energy_eV_per_atom": -0.353, "structure_is_by_analogy": true}, {"formula": "LaNiIn4", "space_group": "Cmcm", "share_of_atoms": 0.404, "formation_energy_eV_per_atom": -0.494, "structure_is_from": "the Materials Project"}, {"formula": "Ni3In7", "space_group": "Im-3m", "share_of_atoms": 0.192, "formation_energy_eV_per_atom": -0.183, "structure_is_from": "the Materials Project"}], "energy_above_that_mixture_meV_per_atom": 52}, "structure": {"cell": {"a": 4.587, "c": 9.225}, "sites": [["La", "1a", 0, 0, 0], ["Ni", "1b", 0, 0, 0.5], ["In", "2h", 0.5, 0.5, 0.1469], ["In", "4i", 0, 0.5, 0.3416]], "relaxed_in": "r²SCAN", "before_relaxation": {"source": "a calculated one from the Alexandria database", "space_group": "P4/mmm", "cell": {"a": 4.63, "c": 9.359}, "sites": [["La", "1a", 0, 0, 0], ["Ni", "1b", 0, 0, 0.5], ["In", "2h", 0.5, 0.5, 0.1457], ["In", "4i", 0, 0.5, 0.3412]]}}, "notes_on_the_results": {"notes": ["No lower state came from starting with parallel or opposed spins."]}, "run_times": {"relaxation_and_ground_state": ["The learned potential PET-OMat, first guess at the structure, which DFT may not use (8 atoms): 10 s on 4 vCPUs (AMD EPYC).", "r²SCAN single point, 11 runs: from 4 s (8 atoms, 200 k-points, light settings) to 45 s (16 atoms, 100 k-points, spin-polarised, light settings) on 4 vCPUs, summing to 3.2 min.", "r²SCAN single point (16 atoms, 128 k-points, spin-polarised, light settings): 15 s on 16 vCPUs (Intel Xeon).", "r²SCAN relaxation (8 atoms, 192 k-points, 6 steps): 30 s on 4 vCPUs (Intel Xeon).", "r²SCAN relaxation (8 atoms, 486 k-points, 5 steps): 12 s on 16 vCPUs (Intel Xeon).", "r²SCAN single point with band energies (8 atoms, 216 k-points, bands at 121 k-points): 31 s on 4 vCPUs (Intel Xeon).", "Together these used 25 vCPU-minutes."]}}